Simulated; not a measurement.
{"formula": "Nd2CdGe2", "space_group": "P4/mbm", "property": "orbital make-up of the electronic states", "method": {"name": "r²SCAN, with Löwdin's projections of the states", "program": "our DFT code", "known_error": "In our tests on 61 crystals, our DFT code and VASP agreed within 0.05 eV on a centre and 1 point on a share nine times in ten, but another choice of orbitals often changes a share by 10 to 60% of itself, and typically moves a centre by 0.1 eV, or by 0.3 for an early metal's d and 0.7 for a metal's p."}, "notes": ["Our DFT code projects the states on free atoms' orbitals, made orthogonal by Löwdin's method, and our own script averages over energy, so counts and shares are approximate.", "A shell's centre is the mean energy of the middle 80% of its filled states, over all its element's atoms, and its marks are the means around their 10% and 90% points. Its count includes its share of the bonds, so a formally empty shell has one too.", "In our tests against measurement (in arXiv:1505.05245 and arXiv:2007.11150), r²SCAN put the d states of Zn and Cd 1.6 to 3.2 eV too high.", "Energies are from the Fermi level, and states are counted down to −17 eV. A shell may have gaps between its marks, so its centre is a mean and needn't be a level. Weight in a distant band can pull a mark far out, and the centre too.", "Densities of states are of both spins, and are converged to about 5%, except beside narrow peaks and in dips. Those at the Fermi level are averaged over about 0.1 eV, so beside a steep edge they take in its tail.", "The rest of the states lies in shells that aren't named, such as most elements' outer s, or in no orbital, as between the atoms. Most metals' empty p shells aren't projected on, so their neighbours' counts and shares take in part of that weight.", "The d shell of Nd is wide enough to take in part of the neighbours' states, so its weight in the filled states and at the Fermi level can be too high.", "The remaining notes are on the crystal's structure and ground state.", "Nd is calculated as trivalent, with its 4f electrons held in the core, so their moment and levels are left out. Its PAW file is pslibrary's, regenerated with an added f projector that was set by agreement with VASP."], "values": {"filled_shells": {"Nd 5d": {"electrons_per_atom": 2.3, "centre_eV": -2.05, "lower_mark_eV": -6.9, "upper_mark_eV": -0.4}, "Cd 4d": {"electrons_per_atom": 9.9, "centre_eV": -9.02, "lower_mark_eV": -9.2, "upper_mark_eV": -8.8}, "Ge 4s": {"electrons_per_atom": 1.4, "centre_eV": -8.56, "lower_mark_eV": -10.1, "upper_mark_eV": -5.3}, "Ge 4p": {"electrons_per_atom": 3.1, "centre_eV": -2.44, "lower_mark_eV": -5.5, "upper_mark_eV": -0.9}}, "states_at_the_fermi_level_per_eV_per_atom": 0.34, "mean_states_per_eV_per_atom_in_ranges_from_the_fermi_level": {"−1.5 to 0 eV": 0.57, "−0.3 to 0 eV": 0.32, "0 to 0.3 eV": 0.29, "0 to 1.5 eV": 0.42}, "shares_at_the_fermi_level_percent": {"Nd 5d": 70, "Ge 4p": 20, "Cd 4d": 1, "the rest": 9}, "states_at_the_fermi_level_per_eV_per_atom_of_its_element": {"Nd 5d": 0.59, "Cd 4d": 0.011, "Ge 4s": 0.003, "Ge 4p": 0.17}}, "structure": {"cell": {"a": 7.492, "c": 4.344}, "sites": [["Nd", "4g", 0.1799, 0.6799, 0], ["Cd", "2b", 0, 0, 0.5], ["Ge", "4h", 0.3815, 0.8815, 0.5]], "relaxed_in": "r²SCAN", "starting_structure": "a calculated one from the Materials Project"}, "ground_state": {"method": "r²SCAN", "program": "our DFT code", "energy_above_hull_meV_per_atom": 0, "magnetic_order_without_4f_moments": "none"}, "notes_on_the_results": {"notes": ["Within 1.5 eV of the Fermi level the density of states, per eV and atom and averaged over about 0.1 eV, is highest (0.85) at −1.20 eV. It stays above half of that from −2.98 to −0.43 eV, which reaches beyond those 1.5 eV. Within 1.5 eV of the Fermi level it is lowest (0.22) at +0.35 eV."]}, "run_times": {"this_property": ["Our DFT code, r²SCAN single point with density of states (10 atoms, 200 k-points, 1,215-point k-mesh for the density of states): 22 s on 16 vCPUs (AMD EPYC)."]}}